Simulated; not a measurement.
{"formula": "MgCuAuIn", "space_group": "F-43m", "property": "Mössbauer parameters", "of": {"nucleus": "197Au"}, "method": {"name": "r²SCAN", "program": "dft", "known_error": "In our tests on ten salts, and no alloy, its splittings missed the measured ones by 0.4 mm/s on average, and by as much where they were small."}, "notes": ["The parameters are for atoms at rest. They are calculated with harder PAW data than usual. Velocities are for the γ ray of 77.3 keV.", "The line was fitted to shifts from −1.47 to +2.45 mm/s, so one outside that range may be further off.", "The values leave out spin–orbit coupling."], "values": {"sites": {"Au": {"isomer_shift_mm_per_s": null, "quadrupole_splitting_mm_per_s": 0}}}, "structure": {"cell": {"a": 6.505}, "sites": [["Mg", "4a", 0, 0, 0], ["Cu", "4c", 0.25, 0.25, 0.25], ["Au", "4d", 0.75, 0.75, 0.75], ["In", "4b", 0.5, 0.5, 0.5]], "relaxed_in": "r²SCAN", "starting_structure": "a calculated one from the Open Quantum Materials Database"}, "ground_state": {"method": "r²SCAN", "program": "dft", "energy_above_hull_meV_per_atom": 103, "magnetic_order": "none"}, "notes_on_the_results": {"notes": ["At Au the isomer shift comes out as +3.41 mm/s.", "By Löwdin's projections, Au's d orbitals hold 9.72 electrons. These counts move charge from anions to cations, so they compare only between sites with like neighbours, and to about 0.03 electron.", "The isomer shift is against a source in Pt, from the density at the nucleus by a straight line that is fitted to the measured shifts of 12 sites. It misses those by nearly a fifth of their range, so the shift isn't given as a value."]}, "run_times": {"this_property": ["r²SCAN single point with electric field gradients, 2 runs (4 atoms, 800 eV cutoff): 24 s (18×18×18 k-mesh) and 2.1 min (24×24×24 k-mesh) on 4 vCPUs.", "r²SCAN single point (4 atoms, 15×15×15 k-mesh): 29 s on 4 vCPUs (Intel Xeon).", "Together these used 12 vCPU-minutes."]}}